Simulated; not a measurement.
{"formula": "Dy3FeGaS7", "space_group": "P6_3", "property": "magnetic ordering temperature, exchange couplings and magnons", "method": {"name": "r²SCAN linear response, with a classical Monte Carlo", "program": "Our DFT code and UppASD 6.0.2", "known_error": "On insulators it came within a fifth of the measured ordering temperature for 10 of 16 in our first test, but within a quarter for only 3 of 11 in a second, where it gave 0.5 to 5 times the measured one."}, "notes": ["These values belong to the calculated collinear order, which may well not be the real one, and another order would have others.", "The spins are turned slightly, with all the electrons free to relax, and the energy is mapped on E = −Σ J e·e over pairs of unit vectors, so a positive J favours parallel spins.", "The response is on a k-mesh of 60 points, with 252 empty bands and a smearing of 0.05 eV.", "The Curie–Weiss temperature is much rougher than an ordering temperature, and can have the wrong sign where couplings compete.", "A coupling's neighbours are the number of such pairs that an atom of its first site has, on average.", "With the same couplings, quantum spins S would have mean-field and Curie–Weiss temperatures (S + 1)/S times as large as these classical ones.", "For Cr, Mn, Fe and Ni, r²SCAN's couplings are about 1.1 to 1.7 times too strong (judging by Alaei et al., arXiv:2504.15764). Classical spins order too low, which partly hides that in the temperature.", "The remaining notes are on the crystal's structure and ground state.", "Dy is calculated as trivalent, with its 4f electrons held in the core, so their moment and levels are left out. Its PAW file is pslibrary's, regenerated with an added f projector that was set by agreement with VASP.", "r²SCAN can choose the wrong magnetic order, or give one to a crystal that really has none."], "caution": "Some of these results are doubtful; see the notes after them.", "values": {"neel_temperature_without_4f_moments_K": null, "mean_field_temperature_without_4f_moments_K": 309, "curie_weiss_temperature_without_4f_moments_K": -315, "model_keeps_the_order": true, "magnon_bandwidth_meV": 41, "fastest_magnon_speed_km_per_s": 19, "mean_spins_with_what_they_induce_μB": {"Fe": 3.88}, "chief_couplings": [{"pair": "Fe–Fe", "distance_Å": 3.07, "neighbours": 2, "spins": "opposed", "J_meV": -40.1}, {"pair": "Fe–Fe", "distance_Å": 6.14, "neighbours": 2, "spins": "parallel", "J_meV": -0.29}, {"pair": "Fe–Fe", "distance_Å": 9.21, "neighbours": 2, "spins": "opposed", "J_meV": -0.2}, {"pair": "Fe–Fe", "distance_Å": 10.08, "neighbours": 12, "spins": "opposed", "J_meV": {"from": -0.04, "to": -0.01}}]}, "structure": {"cell": {"a": 9.6, "c": 6.138}, "sites": [["Dy", "6c", 0.1547, 0.3774, 0], ["Fe", "2a", 0, 0, 0.1722], ["Ga", "2b", "1/3", "2/3", 0.5747], ["S", "2b", "1/3", "2/3", 0.2091], ["S", "6c", 0.0887, 0.5684, 0.7328], ["S", "6c", 0.1031, 0.2383, 0.4124]], "relaxed_in": "r²SCAN", "starting_structure": "a measured one from the Crystallography Open Database"}, "ground_state": {"method": "r²SCAN", "program": "our DFT code", "energy_above_hull_meV_per_atom": 15, "magnetic_order_without_4f_moments": "antiferromagnetic", "kind_of_order_is_decided_in_this_method": false}, "notes_on_the_results": {"notes": ["In this calculation it is an insulator. The 4f spins of Dy are left out, since those electrons are held in the core. So these results are for the other spins alone. In the real crystal the 4f spins couple to those, which can change the order, its temperature and its magnons, most where the other spins' own couplings are weak.", "All of one atom's couplings add up to: Fe +79.9 meV. In such a sum each counts as positive where it favours this order. The model fades them out between 7 and 14 Å, and each sum is of the faded ones, though the chief couplings are given whole. In the model, parallel spins lie 81 meV per spin above this order, with the structure held.", "In the model this order is stable against every small turn, so no spiral, canting or other order lies lower.", "In a classical Monte Carlo (UppASD) it orders at 11 K, against 309 K in mean field. Its couplings of over a twentieth of the strongest join the spins only into chains. The Monte Carlo's figure then rests on what little holds the order together, and on the shape of the sample that was simulated, so it isn't given as a value. Whether and where the real crystal orders would also depend on quantum fluctuations and on the anisotropy, which is left out.", "The magnons are from linear spin-wave theory without anisotropy. The long waves' speed in the slowest direction couldn't be settled.", "The remaining notes are on the crystal's structure and ground state.", "The magnetic order is undecided, since the states that were compared may fill their orbitals differently.", "A distortion to a lower symmetry strains the crystal by up to 0.5% and shifts atoms by up to 0.04 Å, which is averaged out in the structure that is given.", "Without a U, the gap in r²SCAN of a compound with moments on an open d shell can be several times too narrow."]}, "run_times": {"this_property": ["Our DFT code, r²SCAN single point (24 atoms, 36 k-points, spin-polarised, light settings): 26 s on 16 vCPUs (AMD EPYC).", "Our DFT code, r²SCAN single point with exchange couplings (24 atoms, 60 k-points, spin-polarised): 16 min on 16 vCPUs (AMD EPYC).", "UppASD, classical Heisenberg Monte Carlo temperature scan with the model's ground state and spin waves (2 spins and 50 couplings per cell, supercells of some thousands of spins): 25 s on 16 vCPUs (AMD EPYC).", "Together these used 4.4 vCPU-hours."]}}